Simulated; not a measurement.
{"formula": "Ba3SrTa2O9", "space_group": "P-3m1", "property": "Raman spectrum", "method": {"name": "harmonic modes at Γ, from force constants, Born charges and Raman tensors by perturbation theory in r²SCAN, with Placzek's formula for a powder's areas at 532 nm and 300 K, off resonance", "program": "The DFT code, with our own scripts for the modes, their symmetries and their areas", "known_error": "In our tests on 40 insulators, half of 110 measured Raman lines were met within 1.4%, and nine in ten within 7%; none of those crystals had an imaginary mode at Γ."}, "notes": ["Strongest means of largest area. Widths aren't calculated, and a narrow line may stand taller.", "Only a few kinds of bond are examined in naming a mode's motion, so it may also stretch others.", "The values leave out spin–orbit coupling.", "The remaining notes are on the crystal's structure and ground state.", "In a wide-gap oxide of Ti, V, Nb, Ta, Mo or W, the gap in r²SCAN is typically 0 to 15% below the measured edge of absorption, by our tests.", "With spin–orbit coupling a gap in r²SCAN is usually too narrow, so it needn't be nearer the real one than the gap without."], "caution": "Some of these results are doubtful; see the notes after them.", "values": {"lines_allowed_by_symmetry": 9, "strongest_line_cm-1": null, "strongest_line_percent_of_area": null, "strongest_line_efficiency_1e-9_per_cm_per_sr": null, "total_efficiency_1e-9_per_cm_per_sr": null, "lines": [{"frequency_cm-1": 70, "symmetry": "Eg", "area_percent_of_strongest": null, "kinetic_energy_and_motion": "Ba 78%"}, {"frequency_cm-1": 71, "symmetry": "A1g", "area_percent_of_strongest": null, "kinetic_energy_and_motion": "Ba 94%"}, {"frequency_cm-1": 88, "symmetry": "Eg", "area_percent_of_strongest": null, "kinetic_energy_and_motion": "O 61%, Ba 20%, Ta 19%"}, {"frequency_cm-1": 187, "symmetry": "A1g", "area_percent_of_strongest": null, "kinetic_energy_and_motion": "Ta 86%"}, {"frequency_cm-1": 226, "symmetry": "Eg", "area_percent_of_strongest": null, "kinetic_energy_and_motion": "Ta 58%, O 41%"}, {"frequency_cm-1": 322, "symmetry": "Eg", "area_percent_of_strongest": null, "kinetic_energy_and_motion": "O 91%"}, {"frequency_cm-1": 382, "symmetry": "A1g", "area_percent_of_strongest": null, "kinetic_energy_and_motion": "O 91%"}, {"frequency_cm-1": 652, "symmetry": "Eg", "area_percent_of_strongest": null, "kinetic_energy_and_motion": "O 96%; stretches Ta–O"}, {"frequency_cm-1": 838, "symmetry": "A1g", "area_percent_of_strongest": null, "kinetic_energy_and_motion": "O 97%; stretches Ta–O"}], "optical_modes_by_where_symmetry_allows_them": {"Raman": "4A1g + 5Eg", "infrared": "7A2u + 9Eu", "neither Raman nor infrared": "2A1u + A2g"}, "mean_electronic_permittivity": 4.1}, "structure": {"cell": {"a": 5.962, "c": 7.571}, "sites": [["Ba", "1a", 0, 0, 0], ["Ba", "2d", "1/3", "2/3", 0.3108], ["Sr", "1b", 0, 0, 0.5], ["Ta", "2d", "1/3", "2/3", 0.8354], ["O", "3e", 0.5, 0, 0], ["O", "6i", 0.1781, 0.8219, 0.7001]], "relaxed_in": "r²SCAN", "starting_structure": "a calculated one from the Materials Project"}, "ground_state": {"method": "r²SCAN", "program": "dft", "energy_above_hull_meV_per_atom": 0, "magnetic_order": "none"}, "notes_on_the_results": {"notes": ["By the unsettled areas, the line of largest area, at 71 cm⁻¹ and of symmetry A1g, has an efficiency of 232 × 10⁻⁹ per cm and steradian, and 36% of the area of all the lines. Together, they have 636 × 10⁻⁹ per cm and steradian.", "A spectrum might not resolve the strongest and the line at 69.6 cm⁻¹. As one line, they would have an efficiency of 364 × 10⁻⁹ per cm and steradian, but only vibrations that symmetry makes equal count as one line here.", "No strongest line or area counts as a value, since the structure is unstable as calculated.", "In the vibration at 71 cm⁻¹, with the largest move of an atom taken as 0.1 Å, the first-order changes of length include −0.08 to +0.10 Å for Ba–O (2.92 to 3.35 Å long, and changing most at 3.35).", "For the three strongest lines by the unsettled areas, the sites with at least 15% of the kinetic energy are: Ba2 (94%) in the A1g line at 71 cm⁻¹; Ba2 (78%) in the Eg line at 70 cm⁻¹; O2 (97%) in the A1g line at 838 cm⁻¹. An element's sites are numbered in the structure's order.", "An imaginary frequency means that in r²SCAN the crystal would distort along that vibration. Moving the atoms along the vibration at 89i cm⁻¹ would lower the space group to P321.", "An imaginary mode, A1u at 89i cm⁻¹, isn't Raman-active, and so isn't among the lines.", "Its harmonic spectrum, by frozen waves, has a mode of 106i cm⁻¹ at A, so the crystal may distort at 0 K, and all of this is for the undistorted structure."]}, "run_times": {"this_property": ["r²SCAN DFPT Γ-point phonons, permittivity and Born charges with their ground state (15 atoms, 48 k-points, further k-points of its own for the field's response): 25 s on 16 vCPUs (AMD EPYC).", "r²SCAN DFPT Raman tensors and χ⁽²⁾ with their ground state (15 atoms, 18 k-points, 100-point k-mesh for the density and further k-points of its own for the field's response): 40 s on 16 vCPUs (AMD EPYC).", "Together these used 17 vCPU-minutes."]}}